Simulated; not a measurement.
{"formula": "Ba2CuAsP", "space_group": "Cmc2_1", "property": "Bader charges", "method": {"name": "r²SCAN+rVV10, with Bader's analysis of the density", "program": "our DFT code", "known_error": "In our tests on over 100 crystals, our DFT code's and VASP's mean charges of an element differed by 0.01 e in the median, and by about 0.3 e at most, in perchlorates, where our DFT code's match a calculation with all the electrons."}, "notes": ["A Bader charge is not an oxidation state: in a salt it's usually smaller, and in an alloy it also counts how the atoms share the space.", "Our own script averages the atoms' charges, and gives any maximum of the density on a bond between two like atoms of a non-metal or metalloid to those atoms.", "Electrons between the atoms, as in an electride, count as an atom's unless the density has a maximum there."], "caution": "The crystal's structure or ground state is in some doubt; see the notes after the results.", "values": {"mean_charges_e": {"Ba": 1.31, "Cu": 0.01, "As": -1.32, "P": -1.31}, "mean_basin_volumes_Å3": {"Ba": 28.9, "Cu": 17.5, "As": 39.8, "P": 30.7}}, "structure": {"cell": {"a": 4.093, "b": 17.841, "c": 7.988}, "sites": [["Ba", "4a", 0, 0.0204, 0], ["Ba", "4a", 0, 0.2503, 0.3946], ["Cu", "4a", 0, 0.3754, 0.0807], ["As", "4a", 0, 0.3939, 0.7845], ["P", "4a", 0, 0.1397, 0.7054]], "relaxed_in": "r²SCAN+rVV10", "starting_structure": "a calculated one from the Open Quantum Materials Database"}, "ground_state": {"method": "r²SCAN+rVV10", "program": "our DFT code", "energy_above_hull_meV_per_atom": 112, "magnetic_order": "none"}, "notes_on_the_results": {"notes": ["The remaining notes are on the crystal's structure and ground state.", "The crystal's relaxation moved far from the starting structure."]}, "run_times": {"this_property": ["Our DFT code, r²SCAN+rVV10 single point with Bader charges (10 atoms, 360 k-points): 28 s on 16 vCPUs (Intel Xeon)."]}}